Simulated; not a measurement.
{"formula": "Co", "space_group": "P6_3/mmc", "property": "phonon-limited electrical resistivity", "method": {"name": "Harmonic phonons and their coupling to each spin's electrons by linear response in PBEsol, without spin–orbit coupling, and then the Boltzmann equation with the spins held in the ground state's order, whose result our own script scales to the converged plasma energies", "program": "dft", "known_error": "It leaves out magnons and disorder of the spins, and in our tests it gave 0.24 to 0.79 times the measured resistivities of seven magnets that are ordered at 300 K, and Fe's current a polarisation of 21%, against 77% measured in a film (arXiv:2412.20531)."}, "notes": ["The mesh of phonons stands for a supercell 12 Å wide.", "The resistivity that is given without an axis is the inverse of the conductivity's mean over directions, any mean free path is a mean too, and each plasma energy a root mean square.", "The current is shared between the spins by Ziman's formula, as if only phonons scattered, and no collision flipped a spin.", "Magnons and disorder of the spins are left out. They add to the resistivity and mix the two spins' currents, the more so the nearer the ordering temperature is, which isn't calculated here.", "A magnet's phonons are interpolated plainly, with no correction from the mesh for the Fermi surface, which can put λ a fifth or more off.", "These numbers are for spins that are held in order, which can itself make directions differ. If the real crystal orders only below 300 K, or not at all, then at 300 K its current isn't polarised, and any disordered moments may scatter more than the phonons do.", "It's in PBEsol since we don't run r²SCAN's linear response on magnets.", "The remaining notes are on the crystal's structure and ground state.", "A crystal with this formula and space group has been made, but this one began from another, predicted structure, and needn't have the same arrangement of atoms.", "r²SCAN can give a metal moments that are too large, or that the real one lacks, and can choose the wrong order."], "caution": "Some of these results are doubtful; see the notes after them.", "values": {"resistivity_300K_microohm_cm": 2.6, "resistivity_by_axis_300K_microohm_cm": {"a": 2.3, "c": 3.2}, "current_weighted_mean_free_path_300K_nm": 58, "currents_spin_polarisation_towards_the_majority_percent": 89, "largest_size_of_that_polarisation_along_any_direction_percent": 90, "carriers_by_spin": {"majority": {"plasma_energy_eV": 5.0, "states_at_fermi_level_per_eV_per_atom": 0.15, "electron_phonon_coupling_lambda": 0.068, "transport_electron_phonon_coupling": 0.063}, "minority": {"plasma_energy_eV": 3.7, "states_at_fermi_level_per_eV_per_atom": 0.69, "electron_phonon_coupling_lambda": 0.57, "transport_electron_phonon_coupling": 0.6}}}, "measured": ["Measured on Co (hcp, P63/mmc): resistivity 6.24 μΩ cm (293 K).", "Measured on Co (hexagonal, P63/mmc): resistivity 5.5 μΩ cm (in the basal plane, 298 K).", "Measured on Co (hexagonal, P63/mmc): resistivity 10.3 μΩ cm (along c, 298 K).", "Measured on Co (hexagonal, P63/mmc): resistivity 5.6 μΩ cm (bulk).", "Measured on Co (phase not stated): resistivity 6.24 μΩ cm (293 K, bulk metal standard value)."], "structure": {"cell": {"a": 2.472, "c": 8.072}, "sites": [["Co", "2a", 0, 0, 0], ["Co", "2c", "1/3", "2/3", 0.25]], "relaxed_in": "r²SCAN", "starting_structure": "a calculated one from the Alexandria database"}, "ground_state": {"method": "r²SCAN", "program": "dft", "energy_above_hull_meV_per_atom": 23, "magnetic_order": "ferromagnetic"}, "notes_on_the_results": {"notes": ["The values aren't for the structure given, but for the one to which it relaxes again in PBEsol, where its volume is 2.6% smaller. The moments within its atoms' spheres are 13% below the ground state's, and its net moment is 1.60 μB per formula unit, against the ground state's 1.78.", "Any mean free path isn't scaled to the converged plasma energies, and its convergence wasn't checked. With an eighth of the points on the mesh for the Fermi surface, the resistivity differs by up to 4%. For any spin that carries much of the current, the full mesh's density of states is within 3% of the converged one. The phonons' own mesh wasn't refined. At q = (0.5, 0, 0) and q = (0.5, 0, 0.5) in the reciprocal axes of the cell that is given, where a distortion would double the primitive cell, the phonons are merely interpolated, so an instability there could be missed.", "The remaining notes are on the crystal's structure and ground state.", "The crystal lies 23 meV per atom above another structure of this formula, one from the Materials Project in space group Im-3m."]}, "run_times": {"this_property": ["PBEsol single point (4 atoms, 243 k-points, spin-polarised): 5 s on 4 vCPUs (AMD EPYC).", "PBEsol relaxation (4 atoms, 1,125 k-points, spin-polarised, 6 steps): 11 s on 4 vCPUs (AMD EPYC).", "PBEsol relaxation (4 atoms, 6,561 k-points, spin-polarised, 5 steps): 11 s on 16 vCPUs (AMD EPYC).", "PBEsol DFPT electron–phonon coupling with its ground state and Boltzmann resistivity (4 atoms, 1,350 k-points, 50-point q-mesh, 25,600-point fine k- and q-mesh, spin-polarised): 27 min on 60 vCPUs (Intel Xeon).", "Together these used 27 vCPU-hours."]}}